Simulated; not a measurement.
{"formula": "LiGdF4", "space_group": "I4_1/a", "property": "relaxed structure and ground state", "method": {"name": "HSEsol", "program": "dft", "in_general": "The crystal is relaxed with density functional theory in a plane-wave PAW code, using HSEsol, a hybrid of PBEsol with a quarter of exact exchange at short range, with spin. DFT starts from a learned potential's guess (PET-MAD or PET-OMat) where that lies near the starting structure, and from the starting structure too where the guess goes far. A few collinear magnetic orders are tried wherever a moment survives, and the relaxation keeps the starting symmetry unless such an order lowers it. All this is at 0 K, for perfectly ordered crystals, without zero-point energy, spin–orbit coupling, a Hubbard U or long-range dispersion forces. Here r²SCAN relaxes each crystal first and searches its magnetic orders. HSEsol then relaxes it again on a coarser k-mesh, and its energy is corrected to the usual mesh by the change that r²SCAN shows between the two. In HSE06, where we tested it, that leaves an error of about 2 meV per atom in an insulator, and up to 20 in a metal. Where both functionals give a crystal no moments and a gap of over 0.15 eV, and r²SCAN shows that the coarser mesh displaces its structure, that is corrected in the same way.", "caveats": ["HSEsol keeps HSE06's screening length, which HSE06's authors chose partly by its agreement with 13 solids' measured band gaps, and this crystal may have been among them."]}, "structure": {"origin_choice": 2, "cell": {"a": 5.182, "c": 10.872}, "sites": [["Li", "4a", 0, 0.25, 0.125], ["Gd", "4b", 0, 0.25, 0.625], ["F", "16f", 0.1607, 0.0295, 0.7944]], "relaxed_in": "HSEsol", "starting_structure": "a calculated one, made by putting other elements into a structure from the Materials Project or the Crystallography Open Database and relaxing it with the learned potential PET-OMat", "before_relaxation": {"space_group": "I4_1/a", "origin_choice": 2, "cell": {"a": 5.285, "c": 11.048}, "sites": [["Li", "4a", 0, 0.25, 0.125], ["Gd", "4b", 0, 0.25, 0.625], ["F", "16f", 0.1624, 0.0298, 0.7948]]}}, "values": {"volume_Å3_per_atom": 12.16, "density_g_per_cm3": 5.47, "formation_energy_eV_per_atom": -3.906, "band_gap_eV": 10.02, "least_direct_gap_eV": 10.03, "magnetic_order": "antiferromagnetic", "net_spin_moment_μB_per_formula_unit": 0.0, "largest_atomic_spin_moment_μB": 6.87}, "notes_on_the_results": {"notes": ["Relaxed LiGdF₄: space group I4_1/a, 12 atoms in the primitive cell, 12.16 Å³ per atom, 5.47 g/cm³", "Neighbours: Li has 4 F at 1.89 Å [LiF₄ tetrahedron, angles 102 to 125°]. Gd has 8 F (4 at 2.27 and 4 at 2.32 Å) [GdF₈ triangular dodecahedron]. F has 1 Li at 1.89 Å and 2 Gd at 2.27 and 2.32 Å. The shortest Li–Gd distance is 3.66 Å, Li–Li 3.75 Å and Gd–Gd 3.75 Å.", "Formation energy: −3.906 eV per atom, from bcc Li (space group Im-3m), ferromagnetic hcp Gd (space group P6_3/mmc) and F₂ molecules.", "Magnetism: antiferromagnetic, with no net moment. Spins are opposed in all of the Gd–Gd pairs at 3.75 Å and in none at 5.18 Å. The spins form alternating (001) layers, 2.7 Å apart. The moments within atomic spheres, whose radii are about 0.4 of each atom's shortest bond and so grow with it, are Gd ±6.87 μB. r²SCAN searched the magnetic orders from six collinear starts, and its best with opposed spins was then relaxed in HSEsol, as were parallel spins. In HSEsol it lies 0.3 meV per Gd below them, which is too little to rank them. In r²SCAN itself, the best order with opposed spins lies 0.4 meV per Gd below parallel spins.", "r²SCAN had relaxed the crystal to 12.38 Å³ per atom.", "Band gap (HSEsol): 10.02 eV, indirect, from a point near k = (0.22, 0.17, 1) to Γ. The least direct gap is 10.03 eV, at Γ. On this structure r²SCAN's gap is 6.62 eV, and direct, at a point near k = (0.23, 0.31, 1). Here k is in the reciprocal axes of the conventional cell."]}, "run_times": {"this_calculation": ["r²SCAN single point, 11 runs (spin-polarised): from 9 s (12 atoms, 36 k-points, light settings) to 34 s (12 atoms, 245 k-points) on 4 vCPUs (Intel Xeon), summing to 3.1 min.", "r²SCAN single point, 3 runs (24 atoms, 32 k-points, spin-polarised, light settings): 5 to 9 s each on 16 vCPUs (AMD EPYC), summing to 21 s.", "r²SCAN relaxation (12 atoms, 75 k-points, spin-polarised, 5 steps): 8 s on 16 vCPUs (AMD EPYC).", "HSEsol single point, 4 runs (12 atoms, 3×3×3 k-mesh, spin-polarised): 26 to 64 s each on 16 vCPUs (AMD EPYC), summing to 2.4 min.", "PBEsol+U single point, 2 runs (12 atoms, 16 k-points, spin-polarised): 6 to 7 s each on 4 vCPUs (Intel Xeon).", "HSEsol relaxation, 2 runs (12 atoms, 3×3×3 k-mesh, spin-polarised, 5 steps): 1.9 to 2.0 min each on 16 vCPUs (AMD EPYC).", "r²SCAN single point with band energies, 2 runs (12 atoms, 245 k-points, spin-polarised): 10 s (bands at 82 k-points) and 10 s (bands at 36 k-points) on 16 vCPUs (AMD EPYC).", "HSEsol single point with band energies (12 atoms, 32 k-points, bands at 3 k-points, spin-polarised): 60 s on 16 vCPUs (AMD EPYC).", "Together these used 2.4 vCPU-hours."]}}